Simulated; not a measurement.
{"formula": "Ba5Mo2O10", "space_group": "Cc", "property": "relaxed structure and formation energy", "method": {"name": "r²SCAN+U (U = 2.7 eV on Mo)", "program": "dft", "known_error": "On oxides and halides with a U in our tests, it missed measured formation enthalpies by 0.03 eV per atom and volumes by 1% on average. Its competing phases and elements may have used any of our builds. Put on one zero, their energies agreed within 0.13 meV per atom in nine of ten, but about one magnetic run in fifty ended in another state."}, "notes": ["A learned potential took the relaxation's first steps, and DFT finished it. No distortion of lower symmetry was looked for, except any that an order of spins or orbitals brings, so the crystal may be unstable against one.", "The hull is built from a list of measured and predicted phases of these elements, in the same method. Most of those were relaxed by a learned potential and then loosely by DFT, which in a few left the potential's cell as it was.", "The energies of the metals with a U, and of O₂, F₂ and Cl₂, each have a shift that is fitted to measured formation enthalpies.", "A label such as Ba1 counts that element's sites, in the structure's order.", "The formation energy is relative to bcc Ba, Mo's fitted energy and O₂'s fitted energy.", "Our list of phases has no other structure of this formula, so none was compared.", "Its gap is called direct or indirect in the zone of the magnetic cell, which is twice as large as the crystal's primitive cell and folds its bands.", "The gap in r²SCAN+U may be too narrow, but a U on Mo or W can also open a gap in a crystal that is really a metal.", "r²SCAN+U can choose the wrong magnetic order, or give one to a crystal that really has none.", "A U can give moments to a compound with one d electron that really has none, as it does the metal SrVO₃, and VO₂, whose ions really pair."], "caution": "Some of these results are doubtful; see the notes after them.", "structure": {"cell": {"a": 6.073, "b": 10.513, "c": 17.877, "beta": 90.46}, "sites": [["Ba", "4a", 0, 0, 0], ["Ba", "4a", 0.0042, -0.0027, 0.2283], ["Ba", "4a", 0.0137, 0.3365, 0.1156], ["Ba", "4a", 0.0079, 0.3164, 0.8825], ["Ba", "4a", 0.0249, 0.3458, 0.3451], ["Mo", "4a", 0.0117, 0.333, 0.5349], ["Mo", "4a", 0.4984, 0.1658, 0.1919], ["O", "4a", 0.2181, 0.4185, 0.6145], ["O", "4a", 0.2468, 0.2428, 0.4948], ["O", "4a", 0.234, 0.2732, 0.7454], ["O", "4a", 0.2493, 0.231, 0.2424], ["O", "4a", 0.2805, 0.098, 0.1085], ["O", "4a", 0.3033, 0.2594, 0.9726], ["O", "4a", 0.431, 0.4283, 0.364], ["O", "4a", 0.4908, 0.3153, 0.1175], ["O", "4a", 0.461, 0.0068, 0.2458], ["O", "4a", 0.4877, 0.0174, 0.9799]], "relaxed_in": "r²SCAN+U (U = 2.7 eV on Mo)", "before_relaxation": {"source": "a guess, made by putting other elements into another crystal's structure, and relaxing or resizing it with learned potentials", "space_group": "Cc", "cell": {"a": 6.047, "b": 10.562, "c": 17.566, "beta": 90.06}, "sites": [["Ba", "4a", 0, 0.0002, 0], ["Ba", "4a", 0.0011, 0.0004, 0.2302], ["Ba", "4a", 0.008, 0.3356, 0.1153], ["Ba", "4a", 0.0099, 0.3151, 0.8808], ["Ba", "4a", 0.0225, 0.3492, 0.3489], ["Mo", "4a", 0.0015, 0.3323, 0.5432], ["Mo", "4a", 0.4974, 0.167, 0.187], ["O", "4a", 0.226, 0.4185, 0.6149], ["O", "4a", 0.2299, 0.2463, 0.4917], ["O", "4a", 0.23, 0.2589, 0.743], ["O", "4a", 0.2574, 0.2313, 0.2457], ["O", "4a", 0.264, 0.0913, 0.1129], ["O", "4a", 0.2762, 0.2475, 0.9829], ["O", "4a", 0.4327, 0.4304, 0.3652], ["O", "4a", 0.4778, 0.3222, 0.1178], ["O", "4a", 0.4913, 0.0128, 0.2452], ["O", "4a", 0.4951, 0.0174, 0.983]]}}, "values": {"formation_energy_eV_per_atom": -2.734, "energy_above_hull_meV_per_atom": 30, "band_gap_eV": 1.5, "gap_is_direct": false, "least_direct_gap_eV": 1.54, "density_g_per_cm3": 6.04, "volume_Å3_per_atom": 16.78, "magnetic_order": "antiferromagnetic", "kind_of_order_is_decided_in_this_method": true, "net_moment_μB_per_formula_unit": 0.0, "dimensions_of_bonding": 3, "is_polar": true, "nearest_neighbours_Å": {"Mo–O": 1.83, "Ba–O": 2.47}, "neighbours": {"Ba1 and Ba2": "10 O at 2.58 to 3.33 Å", "Ba3": "12 O at 2.82 to 3.23 Å [BaO₁₂ anticuboctahedron]", "Ba4 and Ba5": "7 O at 2.47 to 3.18 Å [more O from 3.73 Å]", "Mo1 and Mo2": "6 O at 1.83 to 2.15 Å [MoO₆ octahedron, uneven bonds, angles 77 to 106°]", "O1": "2 Mo at 2.09 and 2.12 Å (84° apart) and 4 Ba (2 at 2.81, 1 at 2.86 and 1 at 3.23 Å)", "O2, O3, O4 and O10": "1 Mo at 1.83 to 1.90 Å and 5 Ba at 2.59 to 3.21 Å", "O5 and O8": "2 Mo at 2.06 to 2.15 Å (84 to 85° apart) and 4 Ba at 2.75 to 3.18 Å", "O6 and O9": "1 Mo at 1.94 Å and 5 Ba (1 at 2.47 to 2.48 and 4 at 2.79 to 3.33 Å)", "O7": "4 Ba (2 at 2.58 and 2 at 2.63 Å)"}, "shortest_distances_of_other_pairs_Å": {"Mo–Mo": 2.81, "Ba–Mo": 3.4, "Ba–Ba": 3.45}, "lowest_mixture_of_other_formulas": [{"formula": "Ba2MoO5", "space_group": "Pna2_1", "share_of_atoms": 0.471, "formation_energy_eV_per_atom": -2.771, "structure_is_by_analogy": true}, {"formula": "Ba2MoO4", "space_group": "Immm", "share_of_atoms": 0.412, "formation_energy_eV_per_atom": -2.735, "structure_is_from": "Alexandria"}, {"formula": "BaO", "space_group": "Fm-3m", "share_of_atoms": 0.118, "formation_energy_eV_per_atom": -2.833, "structure_is_from": "the Materials Project"}], "energy_above_that_mixture_meV_per_atom": 30}, "notes_on_the_results": {"notes": ["Through their 10 O, Ba1 and Ba2 each share faces with 6 Ba and 3 Mo, edges with 4 Ba, and corners with 7 Ba and 3 Mo. Through its 12 O, Ba3 shares faces with 8 Ba and 6 Mo, and corners with 12 Ba. Through their 7 O, Ba4 and Ba5 each share faces with 4 Ba and 1 Mo, edges with 6 Ba, and corners with 3 Ba and 3 Mo. Through its 6 O, each Mo shares faces with 7 Ba and 1 Mo, and corners with 6 Ba.", "The relaxed crystal is itself among the listed phases, one built by analogy with a form of Ba₅Nb₂O₁₀.", "Occupations of the d shells' natural orbitals, out of 1 for each spin, with U = 2.7 eV on Mo: Mo1, majority 0.95, 0.40 × 2, 0.35, 0.33 and minority 0.38 × 2, 0.32, 0.31, 0.25; Mo2, majority 0.95, 0.41, 0.39, 0.35, 0.34 and minority 0.38 × 2, 0.32, 0.31, 0.25.", "The electrons with a U may settle in several states, and this is the lowest that a search found in this cell.", "A U works against bonds between atoms of Mo or W, and favours moments in their place. In our tests the U stretched the Mo–Mo pairs of four halides 0.6 to 0.7 Å beyond their measured lengths, which r²SCAN alone missed by 0.2 to 0.3. It stretched two other crystals' by 0.2, and left several as they were. In this crystal, atoms of Mo or W have moments, and their polyhedra share edges or faces. Not all such neighbours really bond. But if these do, their moments, their couplings and the gap may be false, and a form with shorter bonds may be more stable. An oxide may also seem much more stable than it is: of 36 with such moments, the U lowered the energy above the hull in 28, and by over 100 meV per atom in 11."]}, "run_times": {"relaxation_and_ground_state": ["The learned potential PET-MAD, first guess at the structure, which DFT may not use (34 atoms): 11 s on 4 vCPUs (AMD EPYC).", "r²SCAN+U single point, 19 runs (spin-polarised): from 17 s (34 atoms, 24 k-points, light settings) to 86 s (34 atoms, 72 k-points) on 16 vCPUs (AMD EPYC), summing to 12 min.", "r²SCAN+U single point (34 atoms, 24 k-points, light settings): 25 s on 4 vCPUs (AMD EPYC).", "r²SCAN+U relaxation, 3 runs (34 atoms, 24 k-points): from 47 s (10 steps) to 3.3 min (spin-polarised, 18 steps) on 16 vCPUs (AMD EPYC), summing to 6.3 min.", "r²SCAN+U search for the lowest filling of the orbitals (68 atoms, 4 k-points, spin-polarised, light settings): 5.9 min on 16 vCPUs (AMD EPYC).", "r²SCAN+U single point with band energies, 2 runs (68 atoms, 36 k-points, spin-polarised): 2.6 min (bands at 16 k-points) and 4.0 min (bands at 37 k-points) on 16 vCPUs (AMD EPYC).", "Together these used 8.3 vCPU-hours."]}}